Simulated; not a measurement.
{"material": "amorphous SiO₂/largely crystalline HfO₂ with an oxide layer of 75% Mg and 25% Sr", "family": "dipole layers between amorphous silica and largely crystalline hafnia", "design": {"dopant": "Sr", "codopant": "Mg", "share": 75}, "added_cations_1e14_per_cm2": {"Mg": 5.44, "Sr": 1.81}, "method": "Learned potentials made this structure. NEP89 quenched the two films, and PET-MAD relaxed them, and then, with every mass set to 25 u, melted the middle of the stack at 5000 K, held it at 3200 K for 4.5 ps, cooled it to 1400 K in 9 ps and then to 100 K, and relaxed it. r²SCAN at 500 eV (PAW, Γ point, dipole correction) then relaxed it for up to 12 steps, towards 0.12 eV/Å. Atoms tagged 0 stayed where the potentials put them, and those tagged 2 moved as one body. The undoped stacks' and crystalline oxides' values were calculated beforehand in the DFT code, with the same PAW files. A threshold shift is the vacuum step of a blank, which is the same stack with a layer of HfO₂, less this stack's.", "check_against_measurements": "This method missed its check: for six elements, differences between mean shifts were 0.32 V off, where 0.25 was allowed and predicting no change gives 0.44. That supports a large change's direction, and not its size. The other quantities are unchecked. Measured with Sr alone, in other stacks: the most negative of five caps of unknown dose (Kirsch et al., Applied Physics Letters, 2008), whose shifts were 0.25 to 0.6 V in size (Sivasubramani et al., VLSI Symposium 2007).", "limits": "There is no silicon channel, gate metal or fixed charge, and the layer was put at the interface by hand. The potentials have no explicit long-range electrostatics. PET-MAD's energies favour large dipoles more than r²SCAN's do, so it probably exaggerates differences between layers. The slab's free faces can set its gap. The melt's height is fixed by an assumed volume for each oxide, which the added thickness mostly repeats.", "note": "This is one small glass. Its step scatters from glass to glass by 0.6 to 1.2 V, depending on the layer, so only the mean of many is a prediction. A state's shares are as the DFT code divides it among the atoms, and another division would give other shares.", "zero_of_the_shifts": "The blank only adds HfO₂ to HfO₂, which should shift nothing, yet its vacuum step lies 0.26 ± 0.05 V from that of the stack with no layer, for an unknown cause. So the zero of these shifts is unsure by about that much, and those from the blank were mostly more negative than the measured ones.", "threshold_shift_of_all_cells_V": {"mean": -0.595, "standard_error": 0.08, "cells": 128, "mean_from_the_stack_with_no_layer": -0.33}, "r2SCAN": {"vacuum_step_hafnia_less_silica_eV": 0.197, "slab_gap_eV": 4.001, "highest_filled_state_shares": {"O": 0.95, "Si": 0.0, "Hf": 0.05, "Mg": 0.0, "Sr": 0.0}, "lowest_empty_state_shares": {"O": 0.71, "Si": 0.21, "Hf": 0.03, "Mg": 0.02, "Sr": 0.04}, "threshold_shift_V": -2.196, "largest_force_left_eV_per_angstrom": 0.116, "dopants": {"Mg": {"effective_coordination_number": 4.39, "oxygen_bond_angstrom": 2.02, "share_of_its_oxygens_on_Si": 0.32, "share_of_its_oxygens_on_Hf": 0.76}, "Sr": {"effective_coordination_number": 4.71, "oxygen_bond_angstrom": 2.453, "share_of_its_oxygens_on_Si": 1.0, "share_of_its_oxygens_on_Hf": 0.22}}, "Si_O_Si_bridges": 42, "oxygens_on_one_Si": 12, "O_O_bonds": 0}, "HSE06_on_that_structure": {"vacuum_step_hafnia_less_silica_eV": 0.138, "slab_gap_eV": 5.013}, "structure_from_the_learned_potentials": {"cell_angstrom": [10.5, 10.5, 28.0], "elements": "O O O O Si O O Si O O O Si O O Si O O Si O O O O O O O O O O Si O Si O Si O O Si O Si O O O O Si O Si O O Si O O Si Si Si O O Si O O O O O Si Si O Si Si O Si Si Si O O O O O O O O O O O Hf Hf O Hf Hf O O O O O O O O O O O O O Hf O Hf O Hf O O O Hf O O O O Hf O O O O O Hf O Hf O Hf Hf Hf Hf Hf Hf Hf Hf O O O Hf Hf O O Hf O O O Hf O Hf Mg Mg O O Mg Sr O O Sr O Mg O Mg Mg O O", "tags": "1011110101001111001100110100100110001000100101010101011100000001010010011121111122212121112221212222221212111222111122121121111121221222222211121111111111111111", "positions_angstrom": [[0.98, 1.801, 9.894], [8.316, 8.392, 5.35], [7.196, 2.33, 12.893], [1.313, 0.118, 11.874], [0.595, 1.553, 11.496], [0.387, 5.568, 11.352], [6.318, 6.711, 5.172], [4.397, 3.651, 10.385], [1.421, 1.264, 5.426], [6.142, 0.314, 10.385], [6.534, 1.057, 5.851], [5.37, 5.598, 5.863], [3.764, 10.091, 9.959], [4.443, 4.944, 9.341], [7.152, 9.627, 14.257], [1.135, 2.959, 12.116], [9.181, 1.003, 5.492], [1.27, 0.757, 8.723], [7.259, 9.465, 12.508], [9.554, 1.39, 11.885], [0.269, 9.429, 5.626], [5.67, 9.144, 5.658], [7.414, 8.157, 14.97], [3.591, 7.457, 9.116], [2.613, 5.385, 7.467], [4.776, 2.937, 13.733], [7.86, 4.992, 8.028], [8.038, 2.604, 7.208], [6.068, 3.48, 12.905], [3.978, 0.631, 5.627], [2.709, 4.539, 6.082], [9.107, 6.424, 9.7], [3.865, 8.515, 10.323], [3.137, 3.019, 6.38], [5.168, 0.045, 7.924], [8.206, 8.943, 8.251], [1.196, 9.769, 9.42], [0.126, 0.5, 6.009], [1.202, 4.577, 5.49], [2.591, 0.856, 7.796], [3.35, 3.918, 11.49], [9.595, 8.329, 7.672], [6.825, 8.054, 5.933], [5.437, 8.293, 10.858], [2.78, 1.459, 6.295], [4.49, 2.207, 9.52], [8.992, 4.563, 5.688], [9.808, 6.776, 11.168], [10.44, 6.802, 5.698], [6.558, 4.977, 13.205], [10.389, 5.257, 6.171], [1.262, 9.256, 10.979], [3.793, 6.082, 8.307], [0.037, 8.232, 11.189], [9.236, 3.796, 9.921], [6.72, 9.389, 11.01], [3.939, 5.173, 5.195], [8.042, 10.459, 7.685], [7.034, 8.044, 7.562], [0.086, 0.824, 7.622], [4.993, 6.322, 7.264], [9.786, 8.22, 6.057], [7.77, 4.099, 6.678], [7.86, 8.973, 9.87], [9.235, 4.966, 8.897], [4.841, 0.633, 9.396], [6.305, 4.276, 6.02], [5.329, 0.082, 6.301], [0.384, 4.379, 12.462], [7.97, 1.132, 6.573], [10.423, 5.112, 7.805], [2.617, 8.373, 11.322], [9.801, 8.735, 16.981], [9.864, 3.586, 19.202], [5.743, 7.092, 22.774], [5.748, 10.289, 14.506], [8.461, 3.119, 15.515], [5.879, 3.624, 11.151], [4.894, 0.233, 19.066], [1.404, 4.973, 13.587], [8.506, 1.841, 21.012], [1.786, 8.838, 22.4], [4.372, 0.089, 21.301], [4.297, 8.838, 17.266], [9.62, 3.591, 21.301], [8.766, 3.574, 17.465], [5.784, 5.336, 20.818], [7.226, 9.479, 17.424], [2.982, 0.828, 15.732], [7.135, 3.75, 18.871], [8.185, 7.087, 22.826], [2.933, 0.088, 22.825], [3.257, 5.339, 21.013], [9.728, 7.076, 19.2], [0.492, 7.091, 22.772], [4.602, 3.583, 19.13], [5.743, 3.588, 22.776], [0.536, 8.837, 20.815], [2.934, 3.588, 22.828], [1.785, 5.338, 22.4], [8.185, 0.088, 22.825], [7.038, 8.838, 22.402], [2.523, 3.699, 15.535], [1.786, 1.836, 22.401], [4.578, 5.433, 17.206], [0.534, 5.339, 20.814], [8.367, 0.158, 14.838], [0.467, 8.688, 18.724], [4.634, 7.08, 19.193], [3.256, 1.84, 21.012], [8.508, 8.838, 21.011], [8.505, 5.34, 21.01], [8.871, 0.118, 17.174], [9.459, 4.088, 13.151], [7.027, 7.262, 18.423], [5.063, 2.16, 16.898], [8.184, 3.59, 22.828], [5.784, 1.83, 20.818], [1.432, 1.986, 15.935], [0.533, 1.83, 20.816], [0.802, 5.576, 15.424], [7.76, 5.4, 17.102], [7.036, 1.837, 22.402], [5.77, 8.844, 18.658], [8.943, 2.054, 13.97], [6.144, 5.476, 18.631], [3.706, 3.536, 17.247], [8.253, 7.418, 16.664], [4.371, 3.59, 21.305], [6.027, 2.032, 18.738], [2.934, 7.088, 22.826], [5.784, 8.836, 20.818], [9.68, 10.432, 19.101], [9.622, 0.09, 21.299], [7.037, 5.338, 22.403], [3.256, 8.839, 21.011], [0.493, 3.59, 22.77], [4.372, 7.09, 21.302], [5.744, 0.09, 22.774], [0.493, 0.089, 22.772], [7.73, 1.648, 17.794], [3.358, 7.108, 17.433], [10.272, 1.633, 17.072], [9.622, 7.089, 21.299], [4.772, 1.307, 14.992], [8.313, 5.638, 13.828], [2.236, 6.787, 15.848], [2.246, 2.448, 17.942], [2.971, 3.722, 13.388], [6.744, 5.987, 10.873], [0.384, 1.805, 14.328], [8.597, 6.72, 12.202], [7.864, 2.102, 10.472], [0.171, 4.593, 17.007], [0.319, 5.427, 18.873], [1.74, 10.17, 18.367], [0.716, 1.524, 18.876], [3.406, 0.136, 17.555], [9.515, 6.43, 15.247], [1.756, 7.049, 18.54]]}, "structure_after_r2SCAN": {"cell_angstrom": [10.5, 10.5, 28.0], "elements": "O O O O Si O O Si O O O Si O O Si O O Si O O O O O O O O O O Si O Si O Si O O Si O Si O O O O Si O Si O O Si O O Si Si Si O O Si O O O O O Si Si O Si Si O Si Si Si O O O O O O O O O O O Hf Hf O Hf Hf O O O O O O O O O O O O O Hf O Hf O Hf O O O Hf O O O O Hf O O O O O Hf O Hf O Hf Hf Hf Hf Hf Hf Hf Hf O O O Hf Hf O O Hf O O O Hf O Hf Mg Mg O O Mg Sr O O Sr O Mg O Mg Mg O O", "tags": "1011110101001111001100110100100110001000100101010101011100000001010010011121111122212121112221212222221212111222111122121121111121221222222211121111111111111111", "positions_angstrom": [[1.045, 1.802, 9.877], [8.316, 8.392, 5.35], [7.262, 2.195, 12.679], [1.381, 0.087, 11.842], [0.689, 1.533, 11.491], [0.467, 5.572, 11.135], [6.318, 6.711, 5.172], [4.465, 3.665, 10.286], [1.421, 1.264, 5.426], [6.114, 0.314, 10.386], [6.534, 1.057, 5.851], [5.37, 5.598, 5.863], [3.741, 10.075, 9.942], [4.526, 4.92, 9.225], [7.242, 9.567, 14.183], [1.302, 2.964, 11.976], [9.181, 1.003, 5.492], [1.27, 0.757, 8.723], [7.334, 9.389, 12.439], [9.622, 1.367, 11.734], [0.269, 9.429, 5.626], [5.67, 9.144, 5.658], [7.563, 8.162, 14.937], [3.578, 7.456, 9.098], [2.613, 5.385, 7.467], [4.807, 2.788, 13.445], [7.86, 4.992, 8.028], [8.038, 2.604, 7.208], [6.14, 3.348, 12.72], [3.978, 0.631, 5.627], [2.709, 4.539, 6.082], [9.054, 6.42, 9.7], [3.854, 8.503, 10.313], [3.137, 3.019, 6.38], [5.168, 0.045, 7.924], [8.206, 8.943, 8.251], [1.172, 9.756, 9.399], [0.126, 0.5, 6.009], [1.202, 4.577, 5.49], [2.591, 0.856, 7.796], [3.466, 4.103, 11.381], [9.595, 8.329, 7.672], [6.825, 8.054, 5.933], [5.426, 8.295, 10.835], [2.78, 1.459, 6.295], [4.438, 2.19, 9.486], [8.992, 4.563, 5.688], [9.826, 6.743, 11.149], [10.44, 6.802, 5.698], [6.623, 4.818, 13.134], [10.389, 5.257, 6.171], [1.253, 9.227, 10.958], [3.793, 6.082, 8.307], [0.01, 8.225, 11.166], [9.282, 3.768, 9.879], [6.71, 9.387, 10.984], [3.939, 5.173, 5.195], [8.042, 10.459, 7.685], [7.034, 8.044, 7.562], [0.086, 0.824, 7.622], [4.993, 6.322, 7.264], [9.786, 8.22, 6.057], [7.77, 4.099, 6.678], [7.858, 8.995, 9.849], [9.235, 4.966, 8.897], [4.817, 0.624, 9.396], [6.305, 4.276, 6.02], [5.329, 0.082, 6.301], [0.485, 4.37, 12.235], [7.97, 1.132, 6.573], [10.423, 5.112, 7.805], [2.602, 8.333, 11.296], [10.031, 8.83, 16.632], [9.984, 3.592, 18.852], [5.852, 7.092, 22.412], [5.819, 10.207, 14.384], [8.565, 3.34, 15.137], [5.967, 3.57, 10.991], [5.006, 0.213, 18.716], [1.468, 5.02, 13.35], [8.614, 1.84, 20.65], [1.894, 8.837, 22.038], [4.48, 0.088, 20.939], [4.442, 8.818, 16.904], [9.728, 3.59, 20.939], [8.864, 3.555, 17.165], [5.892, 5.335, 20.456], [7.445, 9.437, 17.302], [3.02, 0.786, 15.417], [7.244, 3.707, 18.566], [8.293, 7.086, 22.464], [3.042, 0.088, 22.463], [3.365, 5.338, 20.651], [9.792, 7.091, 18.661], [0.601, 7.09, 22.41], [4.718, 3.579, 18.772], [5.852, 3.588, 22.414], [0.644, 8.836, 20.453], [3.042, 3.588, 22.466], [1.893, 5.338, 22.038], [8.293, 0.087, 22.462], [7.146, 8.837, 22.04], [2.652, 3.659, 15.194], [1.894, 1.836, 22.038], [4.69, 5.408, 16.843], [0.642, 5.338, 20.452], [8.432, 0.178, 14.67], [0.649, 8.733, 18.361], [4.712, 7.062, 18.842], [3.365, 1.839, 20.65], [8.616, 8.837, 20.649], [8.613, 5.339, 20.648], [9.001, 0.115, 16.874], [9.565, 3.995, 12.868], [7.117, 7.211, 18.233], [5.118, 2.114, 16.566], [8.293, 3.589, 22.466], [5.892, 1.83, 20.456], [1.522, 1.989, 15.629], [0.642, 1.829, 20.454], [0.93, 5.642, 15.168], [7.865, 5.384, 16.846], [7.145, 1.836, 22.04], [5.872, 8.814, 18.348], [9.021, 2.033, 13.754], [6.238, 5.427, 18.304], [3.809, 3.531, 16.916], [8.499, 7.401, 16.641], [4.479, 3.589, 20.942], [6.129, 2.007, 18.383], [3.042, 7.087, 22.464], [5.893, 8.836, 20.456], [9.836, 10.465, 18.776], [9.73, 0.089, 20.937], [7.145, 5.338, 22.04], [3.365, 8.838, 20.649], [0.602, 3.59, 22.408], [4.48, 7.09, 20.94], [5.852, 0.089, 22.412], [0.601, 0.088, 22.41], [7.803, 1.664, 17.373], [3.512, 7.096, 17.065], [10.33, 1.688, 16.736], [9.73, 7.088, 20.937], [4.802, 1.225, 14.699], [8.406, 5.338, 13.894], [2.412, 6.833, 15.469], [2.316, 2.503, 17.604], [3.057, 3.75, 13.206], [6.77, 5.981, 10.996], [0.47, 1.715, 14.018], [8.695, 6.577, 12.252], [7.959, 2.008, 10.271], [0.355, 4.547, 16.683], [0.468, 5.423, 18.506], [1.888, 10.224, 18.026], [0.824, 1.554, 18.539], [3.558, 0.094, 17.194], [9.649, 6.433, 15.103], [1.888, 7.064, 18.165]]}, "run_times": ["melt and quench of 2 cells with the learned potential PET-MAD, 64 runs (160 atoms): 2,382 to 5,599 s each on 4 vCPUs (AMD EPYC, Intel Xeon).", "r²SCAN relaxation, 128 runs (160 atoms): 110 to 929 s each on 16 vCPUs (AMD EPYC, Intel Xeon).", "HSE06 single point, 4 runs (160 atoms): 426 to 671 s each on 16 vCPUs (AMD EPYC)."]}